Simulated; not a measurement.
{"formula": "Ho2Ni12P7", "space_group": "P-6", "property": "Bader charges", "method": {"name": "r²SCAN, with Bader's analysis of the density", "program": "our DFT code", "known_error": "In our tests on ten compounds of lanthanides with 4f in the core, our DFT code's charge on the lanthanide was 0.03 to 0.08 e higher than VASP's, and no other element's differed by more."}, "notes": ["Sites are numbered by element in the order of the structure's list, and are given only where an element's atoms differ by 0.05 e or more.", "A Bader charge is not an oxidation state: in a salt it's usually smaller, and in an alloy it also counts how the atoms share the space.", "Our own script averages the atoms' charges, and gives any maximum of the density on a bond between two like atoms of a non-metal or metalloid to those atoms.", "Electrons between the atoms, as in an electride, count as an atom's unless the density has a maximum there.", "The remaining notes are on the crystal's structure and ground state.", "Ho is calculated as trivalent, with its 4f electrons held in the core, so their moment and levels are left out. Its PAW file is pslibrary's, regenerated with an added f projector that was set by agreement with VASP."], "values": {"mean_charges_e": {"Ho": 1.63, "Ni": 0.1, "P": -0.64}, "charges_of_unlike_sites_e": {"Ni1": 0.01, "Ni2": 0.08, "Ni3": 0.01, "Ni4": 0.31, "P1": -0.37, "P2": -0.67, "P3": -0.7}, "mean_basin_volumes_Å3": {"Ho": 14.0, "Ni": 10.5, "P": 14.3}}, "structure": {"cell": {"a": 8.964, "c": 3.657}, "sites": [["Ho", "1a", 0, 0, 0], ["Ho", "1d", "1/3", "2/3", 0.5], ["Ni", "3j", 0.1002, 0.395, 0], ["Ni", "3j", 0.3924, 0.2108, 0], ["Ni", "3k", 0.0479, 0.7644, 0.5], ["Ni", "3k", 0.5457, 0.1185, 0.5], ["P", "1e", "2/3", "1/3", 0], ["P", "3j", 0.0743, 0.629, 0], ["P", "3k", 0.2622, 0.0387, 0.5]], "relaxed_in": "r²SCAN", "starting_structure": "a calculated one from the Materials Project"}, "ground_state": {"method": "r²SCAN", "program": "our DFT code", "energy_above_hull_meV_per_atom": 0, "magnetic_order_without_4f_moments": "none"}, "run_times": {"this_property": ["Our DFT code, r²SCAN single point with Bader charges (21 atoms, 504 k-points): 54 s on 16 vCPUs (AMD EPYC)."]}}